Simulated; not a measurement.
{"step": "SiBrCH3* → SiCH3* + Br*", "face": "C49-TiSi₂(021)", "about": "Part of a network of reactions for the thermal atomic layer deposition of TiSi2 on itself. The slab was cut from the crystal at rev-vdW-DF2's lattice (a = 3.537, b = 13.585, c = 3.572 Å), and is 8.6 Å thick, with its lowest 56% of atoms held and Si outermost. In rev-vdW-DF2 it had the lowest surface energy, by only 0.1%, of 34 endings of 9 low-index faces that aren't polar, each in its smallest cell, at chemical potentials midway between those of the film's equilibria with its two neighbouring solids. In rev-vdW-DF2's tests of this slab with Cl, CO and an adatom, a finer k-mesh than the energies' moved an energy of adsorption by up to 0.010 eV (0.7%), a wider cell (where the site was the same) by 0.01 eV (0.8%), and more held layers by 0.04 eV (3.3%), where the percentages are of those energies' mean size. By rev-vdW-DF2's static energies this ending would take up more Si even at the film's Si-poor limit, so a lone fragment here binds to a face that would probably be partly covered. The solid TiSi2 of a cycle's reactions is the usual form, against which this one's static energy is -0.015 eV an atom in rev-vdW-DF2. The film is taken to be this form of the crystal, though it may grow in another, or be amorphous.", "method": "Plane-wave PAW DFT in our DFT code. rev-vdW-DF2 made the structures and vibrations, from starts that learned potentials proposed, and r²SCAN+rVV10, optB88-vdW and RPBE are single points on those structures. optB88-vdW is close kin to rev-vdW-DF2, so their agreement shows little, and RPBE has no dispersion, so it binds large fragments too weakly. A star marks what is adsorbed. Each fragment is alone in its cell on a clean face, where a film that grows is crowded and rough. Energies are electronic, with no zero-point energy unless they say so. The slab is Ti30Si60, with its lowest 50 atoms held, in a cell of 1.36 nm² by 25 Å, with a dipole correction. Its k-mesh is 2×2 shifted for structures and 3×3 for energies, which are extrapolated from a Gaussian smearing of 0.2 eV. Each energy had a search for lower electronic states. rev-vdW-DF2's also tested for a magnet, and the other methods have spin only where it found one. Wavenumbers are with the slab held still, so by the reduced mass the stretch of a bond to one of its atoms is too low, by up to about half where that atom is much the lighter. Reactants and products are each at their lowest found, and apart, from runs that aren't among those timed here. Atoms count as bonded within 1.22 times the sum of their covalent radii plus 0.1 Å, and hollows of different stacking aren't told apart.", "search": "The learned potential PET-MAD began 18 scans and 40 guesses with the bonds half made, and refined the lowest, which it also tried at 24 other places. Another learned potential climbed from 32 copies of the lowest tops. DFT tried 3 of the lowest paths, and a lower one may exist. Moves between sites and conformers are taken to be faster than the step. One calculator jumped between all these structures, which is the likely cause of any warning on its trajectory's energy.", "known_errors": ["Against 15 barriers of small molecules on Ru, Rh, Ir and NiAl, derived from measurements (three are those of functionals that match molecular beams, one of them RPBE), the mean absolute error was 0.41 eV (46% of the mean size) in rev-vdW-DF2, 0.50 (55%) in r²SCAN+rVV10, 0.35 (39%) in optB88-vdW and 0.16 (18%) in RPBE. On average rev-vdW-DF2 put the 7 from the gas 0.56 eV (77%) too low, the 5 splittings on the surface 0.29 eV (31%) too low and the 3 recombinations 0.28 eV (22%) too high. In rev-vdW-DF2, 29 differences between them of over 0.2 eV (0.87 on average) were 58% off, and 86% had the right sign. So rev-vdW-DF2 missed our pass mark (0.2 eV and 25%, with differences under 50% off and 85% right in sign). RPBE met it. Trends between faces are barely tested. No measured case had a halogen, a precursor or a large ligand, or was on Mo or a silicide.", "A random 162 steps were searched again on PET-MAD alone, about three times as hard and from another seed. In rev-vdW-DF2 its top was over 0.1 eV lower (about 14% of a typical barrier) in 24, and that much higher in 11. Only 10 of the lower ones were converged saddles that lead to the products, and those were at most 0.5 eV lower.", "As a test of the program alone, VASP made r²SCAN+rVV10 single points on the same structures for 1099 steps of smaller fragments without spin. Its barriers differed from our DFT code's by a mean 0.004 eV (0.6% of their mean size), and by at most 0.03."], "outcome": "The top is a saddle that was converged on DFT's forces, with a negative curvature along its mode. DFT relaxations from its two sides gave the structures before and after it. Those could stop at 0.05 eV/Å, so either may be a shelf and no true minimum. The saddle's mode hardly changes the reacting Si–Br distance, so it's mainly another motion, such as a turn, a slide or an approach to the slab.", "top_above_the_reactants_eV": {"r²SCAN+rVV10": 0.47, "RPBE": 0.45}, "reaction_energy_eV": {"rev-vdW-DF2": -0.72, "r²SCAN+rVV10": -0.74, "optB88-vdW": -0.6, "RPBE": -0.57, "range": "0.17 eV, 26% of their mean size (0.14 eV without RPBE)", "signs": "agree"}, "rates": {"about": "By transition-state theory, at kT/h over the highest in free energy of the top and the two sides, with no tunnelling, diffusion or count of equivalent paths. Where two fragments meet, a constant is per site, and is to be multiplied by both coverages. The adsorbate's atoms vibrate harmonically on a rigid slab, with imaginary modes and those under 50 cm⁻¹ raised to that, which understates the entropy of what is loosely bound.", "°C": [200, 300, 400], "forward": {"rev-vdW-DF2_zero_point_change_to_the_top_eV": -0.01, "rev-vdW-DF2_prefactor_over_the_top_at_300_°C_per_s": "1.7e+12", "log10_rate_constant_per_s": {"rev-vdW-DF2": [9.1, 9.6, 10.0], "r²SCAN+rVV10": [7.4, 8.2, 8.8], "optB88-vdW": [9.1, 9.6, 10.0], "RPBE": [7.5, 8.4, 9.0], "range": [1.7, 1.4, 1.2], "range_without_RPBE": [1.7, 1.4, 1.2]}}, "backward": {"rev-vdW-DF2_zero_point_change_to_the_top_eV": 0.0, "rev-vdW-DF2_prefactor_over_the_top_at_300_°C_per_s": "2.1e+12", "log10_rate_constant_per_s": {"rev-vdW-DF2": [1.4, 3.3, 4.6], "r²SCAN+rVV10": [-0.6, 1.7, 3.2], "optB88-vdW": [2.6, 4.3, 5.5], "RPBE": [1.5, 3.4, 4.7], "range": [3.2, 2.6, 2.3], "range_without_RPBE": [3.2, 2.6, 2.3]}}}, "in_rev-vdW-DF2": {"apart": {"SiBrCH3*": "Si to 2 Si", "Br*": "Br to 1 Si and 1 Ti", "SiCH3*": "Si to 4 Si and 2 Ti"}, "along_the_path": {"before": {"eV_against_the_top_on_the_structures_mesh": -0.05, "parting_Si5–Br6_Å": 2.29, "bonded": "Si to 1 Si and 1 Ti"}, "top": {"eV_against_the_top_on_the_structures_mesh": 0.0, "parting_Si5–Br6_Å": 2.36, "bonded": "Si to 1 Si and 1 Ti"}, "after": {"eV_against_the_top_on_the_structures_mesh": -0.97, "parting_Si5–Br6_Å": 5.35, "bonded": "Si to 4 Si and 2 Ti; Br to 1 Si and 1 Ti"}}, "at_the_top": {"bonds_to_the_slab_Å": {"Si5–Si(s)": [2.4], "Si5–Ti(s)": [2.53]}, "own_bonds_Å": {"C1–H2": 1.1, "C1–H3": 1.1, "C1–H4": 1.1, "C1–Si5": 1.88, "Si5–Br6": 2.36}, "bader_charge_e": -0.2, "bader_charges_e": {"C1": -0.72, "H2": 0.03, "H3": 0.03, "H4": 0.03, "Si5": 1.05, "Br6": -0.62}, "work_function_eV": {"clean": 4.95, "with_it": 4.7}, "d_band_centre_of_the_bonded_atoms_when_clean_eV": 1.01, "largest_move_of_a_slab_atom_Å": 0.19, "wavenumbers_cm-1": "11i 53 79 93 145 175 203 224 322 679 744 763 1219 1390 1395 2935 3016 3028", "structure_Å": "C1 0.00 0.00 2.83; H2 -0.30 -0.85 3.45; H3 0.67 0.65 3.41; H4 -0.90 0.58 2.55; Si5 0.85 -0.57 1.25; Br6 2.49 -2.06 2.06; Ti(s) 1.22 0.32 -1.09; Si(s) -0.57 -1.78 -0.26"}}, "run_times": ["a search for a fragment's poses with the learned potential PET-MAD (96 atoms): 644 s on 16 vCPUs (Intel Xeon).", "a search for a step's saddles with the learned potential PET-MAD (96 atoms): 691 s on 16 vCPUs (Intel Xeon).", "rev-vdW-DF2 search for a saddle and its ends in our DFT code, with the learned potential PET-MAD choosing the steps, 2 runs (96 atoms): 138 to 960 s each on 16 vCPUs (AMD EPYC, Intel Xeon).", "rev-vdW-DF2 relaxation of a slab in our DFT code (90 atoms): 52 s on 16 vCPUs (Intel Xeon).", "rev-vdW-DF2 single point on a slab in our DFT code, with a search for lower electronic states, 3 runs (90 to 96 atoms): 31 to 963 s each on 16 vCPUs (AMD EPYC, Intel Xeon).", "r²SCAN+rVV10 single point on a slab in our DFT code, with a search for lower electronic states, 2 runs (90 to 96 atoms): 119 to 206 s each on 16 vCPUs (AMD EPYC, Intel Xeon).", "optB88-vdW single point on a slab in our DFT code, with a search for lower electronic states, 2 runs (90 to 96 atoms): 33 to 73 s each on 16 vCPUs (AMD EPYC).", "RPBE single point on a slab in our DFT code, with a search for lower electronic states, 2 runs (90 to 96 atoms): 44 to 80 s each on 16 vCPUs (AMD EPYC, Intel Xeon).", "searches for saddles and their ends with a learned potential, and not DFT (96 atoms): 22 s on one shared H100.", "rev-vdW-DF2 force constants of an adsorbate by finite differences in our DFT code (96 atoms): 1,356 s on 16 vCPUs (Intel Xeon)."]}